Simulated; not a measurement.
{"series": "A free film of a compound in the phase tetragonal (P4₂/nmc) with (101) faces, 6 layers of cations thick, at its crystal's own lattice, bare, doped with 1 × (1 La for the host's cation and 1 F for O) in the cell", "what_changes": "the compound", "about": "These values are gathered from the members' own records, and the series may have further members that aren't given here. A pair of members is compared in the methods that have both. The methods disagree on it if two put it in opposite orders, each by more than any stated margin, and it's otherwise too close to tell if one is within that margin. Signs are counted likewise. A percentage is null where the mean size is within the margin. Agreement between methods doesn't show that they're right.", "quantities": [{"quantity": "the segregation energy from the middle to the top layer, in eV for each atom of the first-named dopant", "methods_and_checks": ["Single points, in VASP unless another code is named, on r²SCAN+rVV10 structures that the learned potential PET-MAD searched, at 0 K with static nuclei. One-shot HSE06 is HSE06's energy and levels on r²SCAN+rVV10's orbitals, without self-consistency. Each member is in the lowest form that was found to keep its phase and its dopants' depth, and their sites in those needn't be alike. r²SCAN+rVV10's segregation energies, against 4 estimated from annealed surfaces (Y in ZrO2 and Al2O3, Ca in MgO and Mg in Al2O3): 143% off on average (our mark is 50%), and 3 are too large in size; 4 of 4 have the right sign. This missed our marks. Their trends across dopants, and the solution energies, are unchecked. A search with twice the effort, from another seed, found a lower form, by over 0.05 eV a cell, in 3 of 35 of the dopants' depths that keep their phase. The largest gain was 1.05 eV a cell, or 70% of their mean solution energy."], "members": [{"member": "HfO2", "note": "Its record lists doubts. With the dopants in the middle, the bonds of a face's layer change by 0.37 Å, though the film passes our mark, so the values that count from it include that rearrangement.", "r²SCAN+rVV10": -2.307, "r²SCAN": -2.215, "PBEsol": -2.113, "LDA": -2.243, "one-shot HSE06": -2.186}, {"member": "ZrO2", "r²SCAN+rVV10": -2.027, "r²SCAN": -1.944, "PBEsol": -1.945, "LDA": -2.13, "one-shot HSE06": -2.003}, {"member": "Hf0.5Zr0.5O2", "note": "Its record lists doubts. With the dopants in the second layer, the F has ended at the top face, so the values there include its own segregation.", "r²SCAN+rVV10": -2.124, "r²SCAN": -2.03, "PBEsol": -2.003, "LDA": -2.185, "one-shot HSE06": -2.061}], "agreement": {"margin": 0.03, "all methods": {"on_each_member's_sign": {"agree": 3, "disagree": 0}, "on_each_pair's_order": {"agree": 3, "disagree": 0}}, "r²SCAN against r²SCAN+rVV10": {"on_each_member's_sign": {"agree": 3, "disagree": 0}, "on_each_pair's_order": {"agree": 3, "disagree": 0}, "mean_difference": 0.0897, "mean_absolute_difference_as_percent_of_the_mean_size": 4.2, "mean_absolute_difference_in_changes_between_members_as_percent_of_their_mean_size": 3.9}, "PBEsol against r²SCAN+rVV10": {"on_each_member's_sign": {"agree": 3, "disagree": 0}, "on_each_pair's_order": {"agree": 3, "disagree": 0}, "mean_difference": 0.132, "mean_absolute_difference_as_percent_of_the_mean_size": 6.1, "mean_absolute_difference_in_changes_between_members_as_percent_of_their_mean_size": 40.0}, "LDA against r²SCAN+rVV10": {"on_each_member's_sign": {"agree": 3, "disagree": 0}, "on_each_pair's_order": {"agree": 3, "disagree": 0}, "mean_difference": -0.0333, "mean_absolute_difference_as_percent_of_the_mean_size": 3.5, "mean_absolute_difference_in_changes_between_members_as_percent_of_their_mean_size": 59.6}, "one-shot HSE06 against r²SCAN+rVV10": {"on_each_member's_sign": {"agree": 3, "disagree": 0}, "on_each_pair's_order": {"agree": 3, "disagree": 0}, "mean_difference": 0.0693, "mean_absolute_difference_as_percent_of_the_mean_size": 3.2, "mean_absolute_difference_in_changes_between_members_as_percent_of_their_mean_size": 34.6}}}, {"quantity": "the segregation energy from the middle to the second layer, in eV for each atom of the first-named dopant", "methods_and_checks": ["Single points, in VASP unless another code is named, on r²SCAN+rVV10 structures that the learned potential PET-MAD searched, at 0 K with static nuclei. One-shot HSE06 is HSE06's energy and levels on r²SCAN+rVV10's orbitals, without self-consistency. Each member is in the lowest form that was found to keep its phase and its dopants' depth, and their sites in those needn't be alike. r²SCAN+rVV10's segregation energies, against 4 estimated from annealed surfaces (Y in ZrO2 and Al2O3, Ca in MgO and Mg in Al2O3): 143% off on average (our mark is 50%), and 3 are too large in size; 4 of 4 have the right sign. This missed our marks. Their trends across dopants, and the solution energies, are unchecked. A search with twice the effort, from another seed, found a lower form, by over 0.05 eV a cell, in 3 of 35 of the dopants' depths that keep their phase. The largest gain was 1.05 eV a cell, or 70% of their mean solution energy."], "members": [{"member": "HfO2", "note": "Its record lists doubts. With the dopants in the middle, the bonds of a face's layer change by 0.37 Å, though the film passes our mark, so the values that count from it include that rearrangement.", "r²SCAN+rVV10": -0.543, "r²SCAN": -0.53, "PBEsol": -0.51, "LDA": -0.592, "one-shot HSE06": -0.558}, {"member": "ZrO2", "r²SCAN+rVV10": -0.344, "r²SCAN": -0.33, "PBEsol": -0.408, "LDA": -0.509, "one-shot HSE06": -0.428}, {"member": "Hf0.5Zr0.5O2", "note": "Its record lists doubts. With the dopants in the second layer, the F has ended at the top face, so the values there include its own segregation.", "r²SCAN+rVV10": -0.228, "r²SCAN": -0.233, "PBEsol": -0.286, "LDA": -0.278, "one-shot HSE06": -0.293}], "agreement": {"margin": 0.03, "all methods": {"on_each_member's_sign": {"agree": 3, "disagree": 0}, "on_each_pair's_order": {"agree": 3, "disagree": 0}}, "r²SCAN against r²SCAN+rVV10": {"on_each_member's_sign": {"agree": 3, "disagree": 0}, "on_each_pair's_order": {"agree": 3, "disagree": 0}, "mean_difference": 0.00733, "mean_absolute_difference_as_percent_of_the_mean_size": 2.9, "mean_absolute_difference_in_changes_between_members_as_percent_of_their_mean_size": 6.0}, "PBEsol against r²SCAN+rVV10": {"on_each_member's_sign": {"agree": 3, "disagree": 0}, "on_each_pair's_order": {"agree": 3, "disagree": 0}, "mean_difference": -0.0297, "mean_absolute_difference_as_percent_of_the_mean_size": 13.9, "mean_absolute_difference_in_changes_between_members_as_percent_of_their_mean_size": 30.8}, "LDA against r²SCAN+rVV10": {"on_each_member's_sign": {"agree": 3, "disagree": 0}, "on_each_pair's_order": {"agree": 3, "disagree": 0}, "mean_difference": -0.088, "mean_absolute_difference_as_percent_of_the_mean_size": 23.7, "mean_absolute_difference_in_changes_between_members_as_percent_of_their_mean_size": 36.8}, "one-shot HSE06 against r²SCAN+rVV10": {"on_each_member's_sign": {"agree": 3, "disagree": 0}, "on_each_pair's_order": {"agree": 3, "disagree": 0}, "mean_difference": -0.0547, "mean_absolute_difference_as_percent_of_the_mean_size": 14.7, "mean_absolute_difference_in_changes_between_members_as_percent_of_their_mean_size": 21.9}}}, {"quantity": "the segregation energy from the second to the top layer, in eV for each atom of the first-named dopant", "methods_and_checks": ["Single points, in VASP unless another code is named, on r²SCAN+rVV10 structures that the learned potential PET-MAD searched, at 0 K with static nuclei. One-shot HSE06 is HSE06's energy and levels on r²SCAN+rVV10's orbitals, without self-consistency. Each member is in the lowest form that was found to keep its phase and its dopants' depth, and their sites in those needn't be alike. r²SCAN+rVV10's segregation energies, against 4 estimated from annealed surfaces (Y in ZrO2 and Al2O3, Ca in MgO and Mg in Al2O3): 143% off on average (our mark is 50%), and 3 are too large in size; 4 of 4 have the right sign. This missed our marks. Their trends across dopants, and the solution energies, are unchecked. A search with twice the effort, from another seed, found a lower form, by over 0.05 eV a cell, in 3 of 35 of the dopants' depths that keep their phase. The largest gain was 1.05 eV a cell, or 70% of their mean solution energy."], "members": [{"member": "HfO2", "note": "Its record lists doubts. With the dopants in the middle, the bonds of a face's layer change by 0.37 Å, though the film passes our mark, so the values that count from it include that rearrangement.", "r²SCAN+rVV10": -1.764, "r²SCAN": -1.684, "PBEsol": -1.603, "LDA": -1.651, "one-shot HSE06": -1.628}, {"member": "ZrO2", "r²SCAN+rVV10": -1.682, "r²SCAN": -1.614, "PBEsol": -1.538, "LDA": -1.62, "one-shot HSE06": -1.574}, {"member": "Hf0.5Zr0.5O2", "note": "Its record lists doubts. With the dopants in the second layer, the F has ended at the top face, so the values there include its own segregation.", "r²SCAN+rVV10": -1.896, "r²SCAN": -1.798, "PBEsol": -1.718, "LDA": -1.907, "one-shot HSE06": -1.767}], "agreement": {"margin": 0.03, "all methods": {"on_each_member's_sign": {"agree": 3, "disagree": 0}, "on_each_pair's_order": {"agree": 3, "disagree": 0}}, "r²SCAN against r²SCAN+rVV10": {"on_each_member's_sign": {"agree": 3, "disagree": 0}, "on_each_pair's_order": {"agree": 3, "disagree": 0}, "mean_difference": 0.082, "mean_absolute_difference_as_percent_of_the_mean_size": 4.6, "mean_absolute_difference_in_changes_between_members_as_percent_of_their_mean_size": 14.0}, "PBEsol against r²SCAN+rVV10": {"on_each_member's_sign": {"agree": 3, "disagree": 0}, "on_each_pair's_order": {"agree": 3, "disagree": 0}, "mean_difference": 0.161, "mean_absolute_difference_as_percent_of_the_mean_size": 9.0, "mean_absolute_difference_in_changes_between_members_as_percent_of_their_mean_size": 15.9}, "LDA against r²SCAN+rVV10": {"on_each_member's_sign": {"agree": 3, "disagree": 0}, "on_each_pair's_order": {"agree": 3, "disagree": 0}, "mean_difference": 0.0547, "mean_absolute_difference_as_percent_of_the_mean_size": 3.5, "mean_absolute_difference_in_changes_between_members_as_percent_of_their_mean_size": 57.9}, "one-shot HSE06 against r²SCAN+rVV10": {"on_each_member's_sign": {"agree": 3, "disagree": 0}, "on_each_pair's_order": {"agree": 3, "disagree": 0}, "mean_difference": 0.124, "mean_absolute_difference_as_percent_of_the_mean_size": 7.0, "mean_absolute_difference_in_changes_between_members_as_percent_of_their_mean_size": 13.1}}}, {"quantity": "the solution energy in the middle, against the dopants' and the host's own compounds and free HF and H2O at 0 K, in eV for each atom of the first-named dopant", "methods_and_checks": ["Single points, in VASP unless another code is named, on r²SCAN+rVV10 structures that the learned potential PET-MAD searched, at 0 K with static nuclei. One-shot HSE06 is HSE06's energy and levels on r²SCAN+rVV10's orbitals, without self-consistency. Each member is in the lowest form that was found to keep its phase and its dopants' depth, and their sites in those needn't be alike. r²SCAN+rVV10's segregation energies, against 4 estimated from annealed surfaces (Y in ZrO2 and Al2O3, Ca in MgO and Mg in Al2O3): 143% off on average (our mark is 50%), and 3 are too large in size; 4 of 4 have the right sign. This missed our marks. Their trends across dopants, and the solution energies, are unchecked. A search with twice the effort, from another seed, found a lower form, by over 0.05 eV a cell, in 3 of 35 of the dopants' depths that keep their phase. The largest gain was 1.05 eV a cell, or 70% of their mean solution energy."], "members": [{"member": "HfO2", "note": "Its record lists doubts. With the dopants in the middle, the bonds of a face's layer change by 0.37 Å, though the film passes our mark, so the values that count from it include that rearrangement.", "r²SCAN+rVV10": -0.645, "r²SCAN": -0.697, "PBEsol": -0.637, "LDA": -0.788, "one-shot HSE06": -0.679}, {"member": "ZrO2", "r²SCAN+rVV10": -0.734, "r²SCAN": -0.784, "PBEsol": -0.71, "LDA": -0.78, "one-shot HSE06": -0.757}, {"member": "Hf0.5Zr0.5O2", "note": "Its record lists doubts. With the dopants in the second layer, the F has ended at the top face, so the values there include its own segregation.", "r²SCAN+rVV10": -0.869, "r²SCAN": -0.917, "PBEsol": -0.807, "LDA": -0.917, "one-shot HSE06": -0.866}], "agreement": {"margin": 0.03, "all methods": {"on_each_member's_sign": {"agree": 3, "disagree": 0}, "on_each_pair's_order": {"agree": 2, "disagree": 0, "too_close_to_tell": 1}}, "r²SCAN against r²SCAN+rVV10": {"on_each_member's_sign": {"agree": 3, "disagree": 0}, "on_each_pair's_order": {"agree": 3, "disagree": 0}, "mean_difference": -0.05, "mean_absolute_difference_as_percent_of_the_mean_size": 6.7, "mean_absolute_difference_in_changes_between_members_as_percent_of_their_mean_size": 1.8}, "PBEsol against r²SCAN+rVV10": {"on_each_member's_sign": {"agree": 3, "disagree": 0}, "on_each_pair's_order": {"agree": 3, "disagree": 0}, "mean_difference": 0.0313, "mean_absolute_difference_as_percent_of_the_mean_size": 4.2, "mean_absolute_difference_in_changes_between_members_as_percent_of_their_mean_size": 24.1}, "LDA against r²SCAN+rVV10": {"on_each_member's_sign": {"agree": 3, "disagree": 0}, "on_each_pair's_order": {"agree": 2, "disagree": 0, "too_close_to_tell": 1}, "mean_difference": -0.079, "mean_absolute_difference_as_percent_of_the_mean_size": 10.5, "mean_absolute_difference_in_changes_between_members_as_percent_of_their_mean_size": 43.3}, "one-shot HSE06 against r²SCAN+rVV10": {"on_each_member's_sign": {"agree": 3, "disagree": 0}, "on_each_pair's_order": {"agree": 3, "disagree": 0}, "mean_difference": -0.018, "mean_absolute_difference_as_percent_of_the_mean_size": 2.7, "mean_absolute_difference_in_changes_between_members_as_percent_of_their_mean_size": 16.5}}}, {"quantity": "the solution energy in the top layer, against the dopants' and the host's own compounds and free HF and H2O at 0 K, in eV for each atom of the first-named dopant", "methods_and_checks": ["Single points, in VASP unless another code is named, on r²SCAN+rVV10 structures that the learned potential PET-MAD searched, at 0 K with static nuclei. One-shot HSE06 is HSE06's energy and levels on r²SCAN+rVV10's orbitals, without self-consistency. Each member is in the lowest form that was found to keep its phase and its dopants' depth, and their sites in those needn't be alike. r²SCAN+rVV10's segregation energies, against 4 estimated from annealed surfaces (Y in ZrO2 and Al2O3, Ca in MgO and Mg in Al2O3): 143% off on average (our mark is 50%), and 3 are too large in size; 4 of 4 have the right sign. This missed our marks. Their trends across dopants, and the solution energies, are unchecked. A search with twice the effort, from another seed, found a lower form, by over 0.05 eV a cell, in 3 of 35 of the dopants' depths that keep their phase. The largest gain was 1.05 eV a cell, or 70% of their mean solution energy."], "members": [{"member": "HfO2", "note": "Its record lists doubts. With the dopants in the middle, the bonds of a face's layer change by 0.37 Å, though the film passes our mark, so the values that count from it include that rearrangement.", "r²SCAN+rVV10": -2.952, "r²SCAN": -2.912, "PBEsol": -2.75, "LDA": -3.031, "one-shot HSE06": -2.865}, {"member": "ZrO2", "r²SCAN+rVV10": -2.761, "r²SCAN": -2.728, "PBEsol": -2.655, "LDA": -2.91, "one-shot HSE06": -2.759}, {"member": "Hf0.5Zr0.5O2", "note": "Its record lists doubts. With the dopants in the second layer, the F has ended at the top face, so the values there include its own segregation.", "r²SCAN+rVV10": -2.993, "r²SCAN": -2.948, "PBEsol": -2.81, "LDA": -3.102, "one-shot HSE06": -2.926}], "agreement": {"margin": 0.03, "all methods": {"on_each_member's_sign": {"agree": 3, "disagree": 0}, "on_each_pair's_order": {"agree": 3, "disagree": 0}}, "r²SCAN against r²SCAN+rVV10": {"on_each_member's_sign": {"agree": 3, "disagree": 0}, "on_each_pair's_order": {"agree": 3, "disagree": 0}, "mean_difference": 0.0393, "mean_absolute_difference_as_percent_of_the_mean_size": 1.4, "mean_absolute_difference_in_changes_between_members_as_percent_of_their_mean_size": 5.2}, "PBEsol against r²SCAN+rVV10": {"on_each_member's_sign": {"agree": 3, "disagree": 0}, "on_each_pair's_order": {"agree": 3, "disagree": 0}, "mean_difference": 0.164, "mean_absolute_difference_as_percent_of_the_mean_size": 5.6, "mean_absolute_difference_in_changes_between_members_as_percent_of_their_mean_size": 41.4}, "LDA against r²SCAN+rVV10": {"on_each_member's_sign": {"agree": 3, "disagree": 0}, "on_each_pair's_order": {"agree": 3, "disagree": 0}, "mean_difference": -0.112, "mean_absolute_difference_as_percent_of_the_mean_size": 3.9, "mean_absolute_difference_in_changes_between_members_as_percent_of_their_mean_size": 30.2}, "one-shot HSE06 against r²SCAN+rVV10": {"on_each_member's_sign": {"agree": 3, "disagree": 0}, "on_each_pair's_order": {"agree": 3, "disagree": 0}, "mean_difference": 0.052, "mean_absolute_difference_as_percent_of_the_mean_size": 1.8, "mean_absolute_difference_in_changes_between_members_as_percent_of_their_mean_size": 36.6}}}, {"quantity": "the change in the top's vacuum level over the bottom's, with the dopants in the top layer, in eV", "methods_and_checks": ["Single points, in VASP unless another code is named, on r²SCAN+rVV10 structures that the learned potential PET-MAD searched, at 0 K with static nuclei. One-shot HSE06 is HSE06's energy and levels on r²SCAN+rVV10's orbitals, without self-consistency. Each member is in the lowest form that was found to keep its phase and its dopants' depth, and their sites in those needn't be alike. It hasn't been checked against measurements. A search with twice the effort, from another seed, found a lower form, by over 0.05 eV a cell, in 3 of 35 of the dopants' depths that keep their phase. The largest gain was 1.05 eV a cell, or 70% of their mean solution energy. A doped film often has several nearly tied forms, and which is lowest can change the vacuum's step by 1 eV, or as much as its whole size."], "members": [{"member": "HfO2", "note": "Its record lists doubts. With the dopants in the middle, the bonds of a face's layer change by 0.37 Å, though the film passes our mark, so the values that count from it include that rearrangement.", "r²SCAN+rVV10": -0.5, "r²SCAN": -0.49, "PBEsol": -0.48, "LDA": -0.49}, {"member": "ZrO2", "r²SCAN+rVV10": -0.42, "r²SCAN": -0.42, "PBEsol": -0.41, "LDA": -0.41}, {"member": "Hf0.5Zr0.5O2", "note": "Its record lists doubts. With the dopants in the second layer, the F has ended at the top face, so the values there include its own segregation.", "r²SCAN+rVV10": -0.46, "r²SCAN": -0.45, "PBEsol": -0.44, "LDA": -0.45}], "agreement": {"margin": 0.05, "all methods": {"on_each_member's_sign": {"agree": 3, "disagree": 0}, "on_each_pair's_order": {"agree": 1, "disagree": 0, "too_close_to_tell": 2}}, "r²SCAN against r²SCAN+rVV10": {"on_each_member's_sign": {"agree": 3, "disagree": 0}, "on_each_pair's_order": {"agree": 1, "disagree": 0, "too_close_to_tell": 2}, "mean_difference": 0.00667, "mean_absolute_difference_as_percent_of_the_mean_size": 1.4, "mean_absolute_difference_in_changes_between_members_as_percent_of_their_mean_size": 12.5}, "PBEsol against r²SCAN+rVV10": {"on_each_member's_sign": {"agree": 3, "disagree": 0}, "on_each_pair's_order": {"agree": 1, "disagree": 0, "too_close_to_tell": 2}, "mean_difference": 0.0167, "mean_absolute_difference_as_percent_of_the_mean_size": 3.6, "mean_absolute_difference_in_changes_between_members_as_percent_of_their_mean_size": 12.5}, "LDA against r²SCAN+rVV10": {"on_each_member's_sign": {"agree": 3, "disagree": 0}, "on_each_pair's_order": {"agree": 1, "disagree": 0, "too_close_to_tell": 2}, "mean_difference": 0.01, "mean_absolute_difference_as_percent_of_the_mean_size": 2.2, "mean_absolute_difference_in_changes_between_members_as_percent_of_their_mean_size": 0.0}}}]}